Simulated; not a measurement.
{"formula": "Hg2CdTeSe2", "space_group": "Cmc2_1", "property": "Seebeck coefficient against doping and temperature", "of": {"carriers": "electrons"}, "method": {"name": "Boltzmann equation at a constant relaxation time, on r²SCAN's bands with spin–orbit coupling and without rVV10", "program": "The DFT code and BoltzTraP2 26.3.1", "known_error": "In our tests on six undoped semimetals at 300 K, it had the wrong sign in four, and missed the measured coefficients by 9 to 177 μV/K. In later tests with the DFT code on ScAs and WSi₂, whose bands overlap by over 1 eV, it had the right signs, and missed their small coefficients by up to 7 μV/K. In our tests on 18 doped crystals with gaps under 1 eV in r²SCAN, it missed 76 measured coefficients by 24 μV/K in the median, and nine in ten by under 100."}, "notes": ["BoltzTraP2 interpolated the bands from 101 k-points that symmetry leaves distinct, and misses further points near the edges by about 3 meV.", "The undoped values hang on the gap, and the coefficient above all on the assumption that electrons and holes have the same relaxation time.", "Each mass is that of one parabolic band with as many electrons and the same conductivity or Seebeck coefficient. Those are of the electrons alone, and count the undoped crystal's own among them.", "The values without an axis are for grains of all orientations side by side.", "While one sign of carrier conducts, the coefficient depends on how the relaxation time changes with energy, and not on its length. The second set of values has scattering in proportion to the density of states, which in doped crystals missed measurements by more, nearly always falling short, and sometimes had the wrong sign.", "Doping only moves the Fermi level in the static crystal's bands, which is crude at 10²¹ per cm³. Phonon drag and polarons are left out, and whether the crystal can be so doped or so heated isn't calculated."], "caution": "Some of these results are doubtful; see the notes after them.", "structure": {"cell": {"a": 13.253, "b": 7.657, "c": 7.261}, "sites": [["Hg", "8b", 0.1714, 0.1624, 0], ["Cd", "4a", 0, 0.3137, 0.4726], ["Te", "4a", 0, 0.3329, 0.861], ["Se", "8b", 0.1694, 0.1632, 0.3675]], "relaxed_in": "r²SCAN+rVV10", "starting_structure": "a calculated one from the Alexandria database"}, "values": {"net_doping_per_cm3": [1e+18, 1e+19, 1e+20, 1e+21], "seebeck_coefficient_microvolt_per_K": {"300 K": [-85, -40, null, null], "600 K": [-88, -78, null, null], "900 K": [-83, -94, null, null]}, "seebeck_coefficient_with_scattering_by_density_of_states_microvolt_per_K": {"300 K": [-29, -3, null, null], "600 K": [-35, -10, null, null], "900 K": [-35, -20, null, null]}, "seebeck_coefficient_by_axis_microvolt_per_K": {"a": {"300 K": [-84, -40, null, null], "600 K": [-86, -78, null, null], "900 K": [-80, -93, null, null]}, "b": {"300 K": [-81, -40, null, null], "600 K": [-83, -76, null, null], "900 K": [-78, -91, null, null]}, "c": {"300 K": [-91, -41, null, null], "600 K": [-95, -80, null, null], "900 K": [-90, -98, null, null]}}, "conductivity_over_relaxation_time_1e18_per_ohm_m_s": {"300 K": [0.65, 3.1, null, null], "600 K": [1.3, 3.0, null, null], "900 K": [2.4, 3.3, null, null]}, "conductivity_over_relaxation_time_by_axis_1e18_per_ohm_m_s": {"a": {"300 K": [0.6, 2.8, null, null], "600 K": [1.2, 2.7, null, null], "900 K": [2.2, 3.0, null, null]}, "b": {"300 K": [0.69, 3.1, null, null], "600 K": [1.4, 3.0, null, null], "900 K": [2.4, 3.3, null, null]}, "c": {"300 K": [0.67, 3.3, null, null], "600 K": [1.4, 3.2, null, null], "900 K": [2.6, 3.6, null, null]}}, "undoped_seebeck_coefficient_microvolt_per_K": {"300 K": -86, "600 K": -83, "900 K": -80}, "undoped_seebeck_coefficient_with_scattering_by_density_of_states_microvolt_per_K": {"300 K": -51, "600 K": -40, "900 K": -37}, "undoped_seebeck_coefficient_by_axis_microvolt_per_K": {"a": {"300 K": -82, "600 K": -80, "900 K": -76}, "b": {"300 K": -80, "600 K": -77, "900 K": -75}, "c": {"300 K": -94, "600 K": -91, "900 K": -87}}, "undoped_conductivity_over_relaxation_time_1e18_per_ohm_m_s": {"300 K": 0.43, "600 K": 1.2, "900 K": 2.3}, "undoped_conductivity_over_relaxation_time_by_axis_1e18_per_ohm_m_s": {"a": {"300 K": 0.4, "600 K": 1.1, "900 K": 2.1}, "b": {"300 K": 0.46, "600 K": 1.3, "900 K": 2.3}, "c": {"300 K": 0.43, "600 K": 1.3, "900 K": 2.5}}, "undoped_carriers_of_each_sign_per_cm3": {"300 K": 6.7e+17, "600 K": 3e+18, "900 K": 7.3e+18}, "fermi_level_above_the_conduction_band_bottom_eV": {"300 K": [0.11, 0.3, null, null], "600 K": [0.16, 0.28, null, null], "900 K": [0.21, 0.29, null, null]}, "conductivity_mass_in_electron_masses": {"300 K": [0.052, 0.092, null, null], "600 K": [0.074, 0.097, null, null], "900 K": [0.098, 0.11, null, null]}, "seebeck_mass_in_electron_masses": {"300 K": [0.037, 0.063, null, null], "600 K": [0.051, 0.065, null, null], "900 K": [0.065, 0.073, null, null]}, "highest_power_factor_over_relaxation_time_1e10_W_per_m_K2_s": {"300 K": 0.52, "600 K": 1.8, "900 K": 3.8}, "doping_at_that_power_factor_per_cm3": {"300 K": 4e+18, "600 K": 2e+19, "900 K": 4e+19}, "seebeck_coefficient_at_that_power_factor_microvolt_per_K": {"300 K": -60, "600 K": -67, "900 K": -71}, "gap_of_these_bands_eV": 0.01}, "ground_state": {"method": "r²SCAN+rVV10", "program": "dft", "energy_above_hull_meV_per_atom": 43, "magnetic_order": "none"}, "notes_on_the_results": {"notes": ["The undoped crystal's own electrons and holes change the coefficient by 10 μV/K or more up to 10¹⁸ per cm³ at 300 K, up to 10¹⁸ at 600 K and up to 10¹⁹ at 900 K, and the second set's often at heavier doping and lower temperature too. Those values hang on the gap, and on giving electrons and holes the same relaxation time. r²SCAN usually makes a gap too narrow. HSE06 gives these bands a gap of 0.29 eV.", "The bands have next to no gap or overlap, against a gap of 0.06 eV without spin–orbit coupling. A narrow gap or an overlap can change much with the method, and these results with it.", "Within 0.3 eV of their bottom, the conduction bands have minima at Γ (one valley).", "If the real crystal has a gap, even HSE06 may leave it too narrow or closed, since the structure was relaxed without one, which can move the bonds that set it.", "A null Seebeck coefficient at one doping is where the Fermi level would lie over 0.5 eV beyond the gap, which wasn't calculated.", "The highest power factor is sought among the dopings of 10¹⁷ to 10²¹ per cm³ that give the coefficient the carriers' own sign, and leave the Fermi level within 0.5 eV of the gap. At 300, 600 and 900 K its coefficient is under 100 μV/K in size, so the carriers' own conduction of heat would leave a poor thermoelectric.", "The remaining notes are on the crystal's structure and ground state.", "The ground state's bands, in r²SCAN+rVV10, touch or overlap only slightly, and that functional can close a real gap."]}, "run_times": {"this_property": ["r²SCAN single point (12 atoms, 36 k-points): 19 s on 4 vCPUs (AMD EPYC).", "r²SCAN single point (12 atoms, 240 k-points): 20 s on 16 vCPUs (AMD EPYC).", "r²SCAN single point with band energies (12 atoms, 120 k-points, bands at 124 k-points): 35 s on 16 vCPUs (AMD EPYC).", "r²SCAN single point with band energies, 2 runs (12 atoms, 120 k-points, bands at 4 k-points): 35 to 43 s each on 4 vCPUs (AMD EPYC).", "r²SCAN+SOC single point with band energies, 4 runs (12 atoms, 160 k-points): from 79 s (bands at 51 k-points) to 2.3 min (bands at 27 k-points) on 16 vCPUs, summing to 7.3 min.", "BoltzTraP2, band interpolation and Boltzmann transport (12 atoms, 12 bands, 101 irreducible k-points): 9 s on 4 vCPUs (AMD EPYC).", "BoltzTraP2, band interpolation and search for valleys (12 atoms, 12 bands, 101 irreducible k-points): 6 s on 4 vCPUs (AMD EPYC).", "Together these used 2.3 vCPU-hours."]}}